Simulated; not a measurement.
{"formula": "YAuSnS3", "space_group": "Pnma", "property": "Mössbauer parameters", "of": {"nucleus": "197Au"}, "method": {"name": "r²SCAN", "program": "dft", "known_error": "Those of linear gold(I) were 11 to 38% too small, and those of square-planar gold(III) up to 1.9 mm/s off, most of all where the measured one is near zero."}, "notes": ["Spin–orbit coupling is left out, which can move the gradients at and beside Au and Sn. In our tests it moved some heavy elements' by next to nothing, and Bi's in Bi₂Se₃ by over half.", "The line was fitted to shifts from −1.47 to +2.45 mm/s, so one outside that range may be further off."], "values": {"sites": {"Au": {"isomer_shift_mm_per_s": null, "quadrupole_splitting_mm_per_s": -5.17, "Vzz_1e21_V_per_m2": -48.7, "asymmetry": 0.01, "Vzz_axis": "towards a neighbouring S"}}}, "structure": {"cell": {"a": 9.997, "b": 4.004, "c": 14.444}, "sites": [["Y", "4c", 0.1718, 0.25, 0.0367], ["Au", "4c", 0.1976, 0.25, 0.3521], ["Sn", "4c", 0.0167, 0.25, 0.7068], ["S", "4c", 0.1522, 0.25, 0.5086], ["S", "4c", 0.3033, 0.25, 0.2096], ["S", "4c", 0.4935, 0.25, 0.6088]], "relaxed_in": "r²SCAN", "starting_structure": "a calculated one from the Open Quantum Materials Database"}, "ground_state": {"method": "r²SCAN", "program": "dft", "energy_above_hull_meV_per_atom": 26, "magnetic_order": "none"}, "notes_on_the_results": {"notes": ["The parameters are for atoms at rest. Velocities are for the γ ray of 77.3 keV. The splitting has the sign of eQVzz, for the ground level's tabulated quadrupole moment Q of +547 mb (Stone, IAEA, INDC(NDS)-0833, 2021).", "At Au the isomer shift comes out as +2.51 mm/s.", "By Löwdin's projections in the DFT code, Au's d orbitals hold 9.62 electrons, and dxy + dx²−y² − (dxz + dyz)/2 − dz² is +0.21, with z along the axis of Vzz. These counts move charge from anions to cations, so they compare only between sites with like neighbours, and to about 0.03 electron. A positive imbalance makes Vzz more positive, but uneven p orbitals, which aren't counted, often outweigh it.", "The isomer shift is against a source in Pt, from the density at the nucleus by a straight line that is fitted to the measured shifts of 12 sites. It misses those by nearly a fifth of their range, so the shift isn't given as a value.", "The remaining notes are on the crystal's structure and ground state.", "At its size, the gap in r²SCAN is typically 20 to 40% too narrow, by our tests, and can be under half the real one."]}, "run_times": {"this_property": ["r²SCAN single point with electric field gradients (24 atoms, 72 k-points): 58 s on 4 vCPUs (Intel Xeon).", "r²SCAN single point (24 atoms, 72 k-points): 15 s on 16 vCPUs (AMD EPYC).", "Together these used 7.9 vCPU-minutes."]}}